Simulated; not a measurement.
{"formula": "C24H30N8O6S2", "space_group": "P-1", "property": "refractive index and optical absorption", "method": {"name": "r²SCAN+rVV10 by independent particles, moved to HSE06's gap, without excitons, local fields, phonons or spin–orbit coupling", "program": "dft", "known_error": "In our tests on three crystals of molecules or rare-gas atoms the refractive index was 6 to 9% too high, partly because their relaxed cells are denser than the measured ones."}, "notes": ["Local fields, which are strong in a molecule or a molecular ion, would lower the index most along its bonds, and can halve the birefringence, though they hardly changed a carbonate's.", "The onsets rest on HSE06's gap, which is too narrow in such crystals, and leave out excitons, which lower a real edge and so take back much of that error, or reverse it. In our two tests, that gap lay 0.3 and 0.4 eV above the measured edge of absorption.", "Coordinates of k are in the reciprocal axes of the conventional cell."], "caution": "Some of these results are doubtful; see the notes after them.", "structure": {"cell": {"a": 6.119, "b": 7.272, "c": 15.337, "alpha": 93.8, "beta": 96.7, "gamma": 98.05}, "sites": [["C", "2i", 0.0295, 0.1276, 0.2495], ["C", "2i", 0.0602, 0.0712, 0.1646], ["C", "2i", 0.1049, 0.9163, 0.9052], ["C", "2i", 0.1662, 0.8042, 0.7353], ["C", "2i", 0.1604, 0.5913, 0.1899], ["C", "2i", 0.2834, 0.4419, 0.016], ["C", "2i", 0.3, 0.8472, 0.8895], ["C", "2i", 0.3308, 0.7901, 0.8042], ["C", "2i", 0.3571, 0.3781, 0.9392], ["C", "2i", 0.3562, 0.6393, 0.1606], ["C", "2i", 0.425, 0.566, 0.0788], ["C", "2i", 0.4466, 0.7448, 0.4096], ["H", "2i", 0.0305, 0.488, 0.1539], ["H", "2i", 0.1553, 0.1184, 0.3042], ["H", "2i", 0.1135, 0.3954, 0.0269], ["H", "2i", 0.1236, 0.6551, 0.2513], ["H", "2i", 0.1931, 0.8653, 0.4502], ["H", "2i", 0.2083, 0.0147, 0.151], ["H", "2i", 0.1875, 0.5379, 0.4122], ["H", "2i", 0.2438, 0.2834, 0.8912], ["H", "2i", 0.253, 0.3249, 0.6092], ["H", "2i", 0.258, 0.0862, 0.5918], ["H", "2i", 0.3985, 1.0145, 0.4105], ["H", "2i", 0.4256, 0.8393, 0.9446], ["H", "2i", 0.4454, 0.4645, 0.4095], ["H", "2i", 0.4806, 0.7352, 0.7911], ["H", "2i", 0.4803, 0.743, 0.2004], ["O", "2i", 0.0741, 0.8389, 0.5686], ["O", "2i", 0.112, 0.5288, 0.6142], ["O", "2i", 0.4406, 0.7614, 0.6212], ["N", "2i", 0.0902, 0.9723, 0.9937], ["N", "2i", 0.3227, 0.8824, 0.4146], ["N", "2i", 0.356, 0.5709, 0.4169], ["N", "2i", 0.3422, 0.2174, 0.6051], ["S", "2i", 0.2007, 0.7282, 0.6265]], "relaxed_in": "r²SCAN+rVV10", "starting_structure": "a measured one from the Crystallography Open Database"}, "values": {"refractive_index_at_long_wavelengths": 1.82, "electronic_permittivity": 3.3, "refractive_index_at_589_nm": 1.93, "refractive_index_at_589_nm_by_polarisation": {"at 18° from b": 1.63, "at 35° from a": 1.79, "at 34° from c": 2.3}, "birefringence_at_long_wavelengths": 0.47, "birefringence_at_589_nm": 0.67, "abbe_number": null, "onset_of_direct_absorption_at_1_per_μm_eV": 3.19, "onset_above_band_gap_eV": 0.79, "onset_of_direct_absorption_at_10_per_μm_eV": 3.23, "direct_absorption_at_589_nm_per_μm": 0, "efficiency_of_an_ideal_solar_cell_0.5_μm_thick_by_direct_absorption_percent": 4.7}, "ground_state": {"method": "r²SCAN+rVV10", "program": "dft", "energy_above_hull_meV_per_atom": 192, "magnetic_order": "none"}, "notes_on_the_results": {"notes": ["Every transition is moved up by 0.67 eV, which makes the least direct gap 2.39 eV, as in HSE06. That is also its band gap.", "The transition across r²SCAN+rVV10's least direct gap, at the zone-boundary point k = (0.5, 0, −0.5), is weak: its Kane energy 2|p|²/m is 0.03 eV, as a mean over polarisations. The first transition at that point whose mean Kane energy is 1 eV or more lies 0.84 eV higher.", "Direct absorption that is under 1 per μm, but can still matter in a thick piece, begins at the least direct gap of 2.39 eV.", "Some polarisation reaches 1 per μm at 2.39 eV, but from 2.49 to 3.17 eV none does, and only at 3.64 eV do they all. The first polarisation lies at 32° from a and the last along b, 65° apart. In between, the strongest absorption falls back to 0.00 per μm, at 3.04 eV.", "Up to 9 eV, the mean ε₂, smoothed by 0.1 eV, has 5 peaks, of which the lowest in energy and the most prominent are 5.7 at 3.3 eV, 3.4 at 3.8 eV, 3.0 at 6.2 eV and 2.0 at 7.3 eV.", "The mean index rises by 0.1129 from 656 to 486 nm, for an Abbe number of 8.2, which doesn't count, since the crystal absorbs at or near those wavelengths.", "Sunlight (AM1.5G) offers 7.6 mA/cm² above the band gap of 2.39 eV, of which a film 500 nm thick on a mirror, with no reflection at its front, absorbs 2.5. With only the radiative loss of a perfect absorber with that gap, a film's efficiency would be 4.7%.", "A weaker band lies below the main absorption, and the onset at 1 per μm may be either's.", "The remaining notes are on the crystal's structure and ground state.", "In our tests on crystals of molecules, so narrow a gap in r²SCAN+rVV10 was typically 25 to 40% narrower than HSE06's, which may itself be too narrow."]}, "run_times": {"this_property": ["HSE06 single point with band energies (70 atoms, 16 k-points, bands at 4 k-points): 48 s on 32 vCPUs (Intel Xeon).", "r²SCAN+rVV10 single point with independent-particle optics (70 atoms, 30 k-points, 272 bands, k·p interpolation between the k-points): 81 s on 16 vCPUs (Intel Xeon).", "r²SCAN+rVV10 single point with independent-particle optics (70 atoms, 30 k-points, 1 k-point for the optics, 90 empty bands): 64 s on 16 vCPUs (Intel Xeon).", "Together these used 64 vCPU-minutes."]}}